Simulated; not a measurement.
{"formula": "Bi2(SeO3)2(SeO4)", "space_group": "C2/c", "property": "point defect", "of": {"defect": "N on O's site", "site": ["O", "8f", 0.2053, 0.3995, 0.0185]}, "method": {"name": "r²SCAN supercell at one k-point, searched from several starting structures in PBEsol, corrected for its size, and set against HSE06's band edges", "program": "VASP 6.6.1, with our DFT code for the band edges and the permittivity, and pydefect 0.10.1 for the correction", "known_error": "Twenty-four acceptors' levels were 0.26 eV from measured ones on average, and mostly too deep; formation energies were 0.5 eV off for Schottky and Frenkel pairs, nearly all in halides, and a like calculation of neutral oxygen vacancies was 0.8 eV off."}, "notes": ["Only the nearest neighbours are listed, so longer bonds may be left out. In such a compound of Bi, HSE06's gap may be too wide as well as too narrow, and the levels' depths err with it. The edges' error also passes into the formation energies of charged states, and of those with a shallow or localised carrier.", "The remaining notes are on the crystal's structure and ground state.", "With spin–orbit coupling a gap in r²SCAN is usually too narrow, so it needn't be nearer the real one than the gap without."], "caution": "Some of these results are doubtful; see the notes after them.", "structure": {"cell": {"a": 15.994, "b": 7.568, "c": 8.089, "beta": 112.99}, "sites": [["Bi", "8f", 0.18, 0.1536, 0.1505], ["Se", "4e", 0, 0.8911, 0.25], ["Se", "8f", 0.1261, 0.4271, 0.4675], ["O", "8f", 0.0196, 0.2282, 0.9318], ["O", "8f", 0.0927, 0.0121, 0.305], ["O", "8f", 0.1294, 0.3747, 0.2654], ["O", "8f", 0.1914, 0.2711, 0.6112], ["O", "8f", 0.2053, 0.3995, 0.0185]], "relaxed_in": "r²SCAN", "starting_structure": "a measured one from the Crystallography Open Database"}, "values": {"host_band_gap_eV": 4.99, "stable_charges": null, "transition_levels": [{"charges": "+3/+2", "above_valence_band_eV": 1.5, "below_conduction_band_eV": 3.49}, {"charges": "+2/+1", "above_valence_band_eV": null, "below_conduction_band_eV": null}, {"charges": "+1/-1", "above_valence_band_eV": null, "below_conduction_band_eV": null}], "formation_energy_with_fermi_level_at_valence_band_top_eV": {"+3": -0.18, "+2": 1.32, "+1": null, "0": 5.02, "-1": 6.49}, "formation_energy_with_fermi_level_in_mid_gap_eV": 4.0, "growth_for_these_energies": {"chemical_potentials_from_elements_at_0_K_eV": {"N": -1.03, "O": -0.41}, "in_equilibrium_with": ["N₂ gas at 1000 K and 1 bar", "solid Bi₂(SeO₃)₃ from the Materials Project"]}, "unpaired_electrons": {"+3": 0, "+2": 1, "+1": 0, "-1": 0}, "capture_of_a_carrier": {"charge_before": 0, "captures": "electron", "zero_phonon_line_eV": 3.51, "relaxation_energy_eV": 1.23, "mean_phonon_energy_meV": 43, "huang_rhys_factor": 28.4, "classical_barrier_to_nonradiative_capture_eV": 1.05, "emission_peak_if_radiative_eV": 2.28, "emission_width_at_300_K_eV": 0.66}}, "ground_state": {"method": "r²SCAN", "program": "our DFT code", "energy_above_hull_meV_per_atom": 0, "magnetic_order": "none"}, "notes_on_the_results": {"notes": ["Charges from +3 to −1 were calculated, in a supercell of 90 atoms whose images lie 9.7 Å apart. There, at one mean-value k-point, away from Γ, VASP relaxed 16 defect structures with PBEsol, and then, with r²SCAN, the best at each charge that the defect held. A relaxation stops, often at its first step in the second functional, once it is predicted to gain under 4 meV more in the first or 8 meV in the second, and that gain is counted. One that runs out of steps may have up to 50 meV left. The size correction (after Kumagai and Oba) uses a static permittivity of 12 to 22 by axis. Of three sites it is on the one that is lowest at a charge of −1, by 0.03 and 0.20 eV in PBEsol. Its other charges were started only there, and on another site its levels may differ. Of the five sites that O has, only three were calculated.", "Aligned by the mean electrostatic potential, HSE06's valence-band top lies 0.58 eV below r²SCAN's, and its conduction-band bottom 0.38 eV above r²SCAN's, whose gap is 4.03 eV with the supercell's settings. These values leave out spin–orbit coupling, which narrows the ground state's gap by 0.41 eV. Unless it is said below, a deep level stays put while those edges move, so its depth changes by that edge's shift.", "At a charge of −1, it has 1 Se at 1.78 Å, where O had 1 Se at 1.76 Å, and lies 0.3 Å off the site. At a charge of +2, with one unpaired electron and 89% of the atoms' spin on one N and one O, it has 1 O at 1.27 Å and 1 Se at 1.94 Å, where O had 1 Se at 1.76 Å, and lies 0.5 Å off the site, and one O atom has moved 1.9 Å towards the defect's site. At a charge of +3, it has 1 O at 1.16 Å, where O had 1 Se at 1.76 Å, and lies 1.1 Å off the site, and one Se atom has moved 1.6 Å off its site.", "At a charge of +1 it or the atoms near it can rearrange, but the best such structure that was found misses being stable by 0.76 eV where it comes nearest: it has 1 O at 1.48 Å and 1 Se at 1.81 Å, where O had 1 Se at 1.76 Å, and lies 0.5 Å off the site, and one O atom has moved 1.3 Å towards the defect's site.", "By these energies the crystal can't form from O₂ at 1000 K and 1 bar (−1.10 eV for O), so the growth that needs the least of that gas is taken, whether or not it is the best.", "At a charge of 0 the defect can capture an electron from the conduction-band bottom, which frees 3.51 eV. The atoms then move, by 6.4 amu^½ Å in mass-weighted distance, and give 1.23 eV to phonons, so the emission peaks at 2.28 eV. Of that relaxation, 0.34 eV is the correction for the cell's size, mostly for the ions' polarisation beyond it. The motion and its forces are only those within the cell. By the forces that set off that motion, the phonons' mean energy is 43 meV, and so the Huang–Rhys factor is 28. That makes the band 0.55 eV wide at half its height in the cold, and 0.66 eV at 300 K. The two states' parabolas cross 1.1 eV up, which is the classical barrier to capture without light. Any error in HSE06's gap passes into these energies. This capture is at the level (0/−1), 1.48 eV above the valence-band top and 3.51 eV below the conduction-band bottom. That isn't among the levels above, since the state at a charge of 0 misses being stable by 0.25 eV where it comes nearest. In that state, with one unpaired electron and 73% of the atoms' spin on one N, it has 1 Se at 1.84 Å, where O had 1 Se at 1.76 Å. Stiff modes rule the phonons' mean energy, so the Huang–Rhys factor is a lower bound. The electron is taken from its band's edge, though by this method it first traps itself in this crystal, by 1.80 eV, which would lower the zero-phonon line by as much. In our tests in GaN, this method's emission peaks were 0.15 to 0.9 eV too low.", "The closed shell at a charge of +1 came out unstable beside a stable open one, from whose structure it wasn't started. So a lower form or spin of it may have been missed, and its energy and levels aren't settled.", "These numbers aren't settled, and are only for information. The charges that came out stable are +3, +2 and −1. With the Fermi level at the valence-band top, the formation energy came out at 3.81 eV at a charge of +1. Counted from the valence-band top, the runs put the level (+2/−1) at 1.72 eV.", "With the Fermi level less than 0.06 eV above the valence-band top its energy is below zero, so it would form until it had pushed the Fermi level back.", "The remaining notes are on the crystal's structure and ground state.", "The ground state's band edges weren't searched for again with spin–orbit coupling, so its gap with that may be too wide.", "Without spin–orbit coupling, a wide gap in r²SCAN of an oxide of Bi is typically within about 10% of the measured edge of absorption."]}, "run_times": {"this_property": ["Our DFT code, r²SCAN single point (30 atoms, 3×3×3 k-mesh): 13 s on 4 vCPUs (AMD EPYC 9R45).", "Our DFT code, HSE06 single point with band energies (30 atoms, 16 k-points, bands at 3 k-points): 1.7 min on 16 vCPUs (AMD EPYC).", "Our DFT code, r²SCAN single point with band energies (30 atoms, 48 k-points, bands at 4 k-points): 16 s on 4 vCPUs (AMD EPYC 9R45).", "Our DFT code, r²SCAN DFPT Γ-point phonons, permittivity and Born charges with their ground state (30 atoms, 3×3×3 k-mesh, 3×3×3 k-mesh for the density and further k-points of its own for the field's response): 75 s on 16 vCPUs (AMD EPYC).", "pydefect, finite-size charge corrections, 21 runs: 2 to 3 s each on 4 vCPUs (AMD EPYC), summing to 50 s.", "Its runs, timed or not, include those on the perfect crystal, and any on an element, but not those behind its hull of competing phases."]}}